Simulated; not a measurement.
{"formula": "Hf2RhIrAs2", "space_group": "Pm", "property": "point defect", "of": {"defect": "O on As's site", "site": ["As", "1a", 0.8756, 0, 0.6258]}, "method": {"name": "HSE06 supercell at one k-point, with the atoms held where r²SCAN left them after a search in PBEsol, and corrected for its size", "program": "VASP 6.6.1, with our DFT code for the band gap and the permittivities, our DFT code for the step to the valence-band top, and pydefect 0.10.1 for the correction", "known_error": "Twenty donors' levels were 0.13 eV from measured ones on average, but the eight deeper than 0.1 eV were 0.3 off and the worst 1.2. Any check of this hybrid's levels against measurement, here or in the notes, used r²SCAN's step from the supercell's highest filled level to the valence-band top. None was repeated with the hybrid's own step, which is used here. That step is calculated in our DFT code, and is taken to be the same in VASP."}, "notes": ["This method has missed carriers that trap themselves on low-spin Co in its oxides, so it may miss one on Ir and Rh here, and a level near a band edge may in truth be deeper.", "Only the nearest neighbours are listed, so longer bonds may be left out.", "The remaining notes are on the crystal's structure and ground state.", "The ground state's band edges weren't searched for again with spin–orbit coupling, so its gap with that may be too wide. The ground state's two gaps alone don't show whether spin–orbit coupling has inverted the bands."], "caution": "Some of these results are doubtful; see the notes after them.", "structure": {"cell": {"a": 7.436, "b": 4.293, "c": 14.236, "beta": 100.03}, "sites": [["Hf", "1a", 0, 0, 0], ["Hf", "1a", 0.2478, 0, 0.7499], ["Hf", "1a", 0.4981, 0, 0.5008], ["Hf", "1a", 0.7495, 0, 0.2484], ["Hf", "1b", 0.0023, 0.5, 0.5011], ["Hf", "1b", 0.2491, 0.5, 0.2484], ["Hf", "1b", 0.5, 0.5, 0.0011], ["Hf", "1b", 0.7522, 0.5, 0.7512], ["Rh", "1a", 0.1869, 0, 0.5631], ["Rh", "1a", 0.6876, 0, 0.0611], ["Rh", "1a", 0.9374, 0, 0.8135], ["Rh", "1b", 0.1862, 0.5, 0.0614], ["Ir", "1a", 0.4377, 0, 0.3128], ["Ir", "1b", 0.438, 0.5, 0.8132], ["Ir", "1b", 0.6882, 0.5, 0.5628], ["Ir", "1b", 0.9372, 0.5, 0.3131], ["As", "1a", 0.125, 0, 0.3754], ["As", "1a", 0.3744, 0, 0.124], ["As", "1a", 0.6254, 0, 0.8753], ["As", "1a", 0.8756, 0, 0.6258], ["As", "1b", 0.1244, 0.5, 0.8752], ["As", "1b", 0.3746, 0.5, 0.6255], ["As", "1b", 0.6249, 0.5, 0.3752], ["As", "1b", 0.8745, 0.5, 0.1241]], "relaxed_in": "r²SCAN", "starting_structure": "a calculated one from the Open Quantum Materials Database"}, "values": {"host_band_gap_eV": 0.56, "stable_charges": [0, -1], "transition_levels": [{"charges": "0/-1", "above_valence_band_eV": null, "below_conduction_band_eV": null}]}, "ground_state": {"method": "r²SCAN", "program": "our DFT code", "energy_above_hull_meV_per_atom": 0, "magnetic_order": "none"}, "notes_on_the_results": {"notes": ["Charges from +1 to −1 were calculated, in a supercell of 96 atoms whose images lie 11.4 Å apart. There, at one mean-value k-point, away from Γ, VASP relaxed twelve defect structures with PBEsol, and then, with r²SCAN, the best at each charge that the defect held. A relaxation stops, often at its first step in the second functional, once it is predicted to gain under 4 meV more in the first or 8 meV in the second, and that gain is counted. One that runs out of steps may have up to 50 meV left. The size correction (after Kumagai and Oba) uses a static permittivity of 20, from our DFT code's perturbation theory with r²SCAN. That functional gives this crystal a direct gap of only 0.24 eV, so the permittivity is a rough one, from a coarse k-mesh that avoids the points of high symmetry. Of three sites it is on the one that is lowest at a charge of +1, by 0.01 and 1.15 eV in PBEsol. Its other charges were started only there, and on another site its levels may differ. Of the eight sites that As has, only three were calculated.", "VASP then ran HSE06 on three of the defect's structures and on the perfect cell, with the atoms held. Those are the states that were stable in r²SCAN or might become so, and the hybrid hasn't tested any other charge. The valence-band top is the perfect cell's highest level, moved by HSE06's own step from its k-point to the true top, and the gap of 0.6 eV is HSE06's by our DFT code. These values leave out spin–orbit coupling, which narrows the ground state's gap by 0.08 eV. The step from the perfect cell's highest filled level to the valence-band top is 0.19 eV, by two HSE06 runs in our DFT code on r²SCAN's structures: the perfect supercell at its one k-point, and the crystal's own cell on a k-mesh. Having only one k-point shifts that level, usually downwards through the exact exchange, and counting the step from it cancels that error.", "A carrier is widely spread in the hybrid. In so small a cell its exchange with itself and the size correction then make its level too deep, so that isn't settled. In our tests such acceptors came out 0.15 to 0.35 eV deeper than measured.", "As the Fermi level rises through the gap, the defect's charge goes from 0 to −1. (0/−1) isn't settled, and came out 0.27 eV above the valence-band top and 0.30 eV below the conduction-band bottom. No positive state was found to be stable in the gap (though the crossing (+1/0) lies only 0.11 eV inside the valence band).", "Counting from the valence-band top, the study from r²SCAN's energies, in the same gap, has (0/−1) at 0.12 eV.", "At a charge of 0, with one unpaired electron and 59% of the atoms' spin on four Hf, one Ir and one O, it has 3 Hf at 2.09 to 3.01 Å and 1 Rh at 2.23 Å, where As had 2 Rh at 2.63 Å, 2 Ir at 2.63 Å and 6 Hf at 3.01 to 3.05 Å (of which 3 Hf are now 3.69 to 4.18 Å away, 1 Rh is now 2.92 Å away and 2 Ir are now 2.96 to 4.03 Å away), and lies 1.4 Å off the site. At a charge of −1, it has 3 Hf at 2.09 to 2.95 Å and 1 Rh at 2.25 Å, where As had 2 Rh at 2.63 Å, 2 Ir at 2.63 Å and 6 Hf at 3.01 to 3.05 Å (of which 3 Hf are now 3.73 to 4.20 Å away, 1 Rh is now 2.92 Å away and 2 Ir are now 2.98 to 4.06 Å away), and lies 1.5 Å off the site.", "At a charge of 0 a carrier has a wide orbital, which in so small a cell gains up to 0.07 eV too much by exchange with itself, so it may be bound that much less.", "The remaining notes are on the crystal's structure and ground state.", "In r²SCAN, a gap as narrow as this crystal's is often half the real one, or less."]}, "run_times": {"this_property": ["Our DFT code, r²SCAN single point (24 atoms, 24 k-points): 35 s on 4 vCPUs (AMD EPYC).", "Our DFT code, HSE06 single point with band energies, 2 runs (24 atoms, 40 k-points): 13 min (bands at 5 k-points) and 13 min (bands at 2 k-points) on 32 vCPUs (AMD EPYC).", "Our DFT code, r²SCAN single point with band energies (24 atoms, 40 k-points, bands at 4 k-points): 55 s on 4 vCPUs (AMD EPYC).", "Our DFT code, r²SCAN DFPT permittivity and Born charges with their ground state (24 atoms, 18 k-points): 15 min on 16 vCPUs (AMD EPYC).", "Our DFT code, r²SCAN DFPT Γ-point phonons with their ground state (24 atoms, 18 k-points): 3.0 h on 16 vCPUs (AMD EPYC).", "pydefect, finite-size charge corrections, 14 runs: 2 to 3 s each on 4 vCPUs (AMD EPYC), summing to 41 s.", "Our DFT code, HSE06 single point of the perfect supercell for the step to the valence-band top (96 atoms, 1 k-point): 88 s on 16 vCPUs (Intel Xeon).", "Our DFT code, HSE06 single point with band edges for the step to the valence-band top (24 atoms, 48 k-points): 3.8 min on 16 vCPUs (Intel Xeon).", "Its runs, timed or not, include those on the perfect crystal, and the semilocal search for the defect's structures."]}}